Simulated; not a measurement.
{"formula": "Sr2NiRuO6", "space_group": "P4/mnc", "property": "band gap", "method": {"name": "HSE06, without phonons or spin–orbit coupling", "program": "dft", "known_error": "In our tests on 44 magnetic insulators of 3d metals, HSE06 missed the measured gap, mostly an edge of absorption, by 0.7 eV on average, and was usually too wide."}, "notes": ["An atomic sphere holds only a third to three quarters of a 4d or 5d ion's spin.", "The remaining notes are on the crystal's structure and ground state.", "r²SCAN+U can choose the wrong magnetic order, or give one to a crystal that really has none."], "caution": "Some of these results are doubtful; see the notes after them.", "structure": {"cell": {"a": 5.512, "c": 7.915}, "sites": [["Sr", "4d", 0, 0.5, 0.25], ["Ni", "2a", 0, 0, 0], ["Ru", "2b", 0, 0, 0.5], ["O", "4e", 0, 0, 0.2573], ["O", "8h", 0.2284, 0.286, 0]], "relaxed_in": "r²SCAN+U (U = 2.4 eV on Ni)", "starting_structure": "a calculated one from the Alexandria database"}, "values": {"band_gap_eV": 0.59, "gap_type": "direct", "valence_top_at": "Γ", "conduction_bottom_at": "Γ", "least_direct_gap_eV": 0.59, "sizes_of_the_largest_moments_within_atomic_spheres_μB": {"Ni": 1.72, "Ru": 1.1, "O": 0.21}}, "ground_state": {"method": "r²SCAN+U", "program": "dft", "energy_above_hull_meV_per_atom": 10, "band_gap_eV": 0.0, "magnetic_order": "ferromagnetic"}, "notes_on_the_results": {"notes": ["Both edges belong to the majority spin.", "HSE06 can hold up moments and open a false gap in a compound of a 4d or 5d metal that is really a metal, as many ruthenates and molybdates are.", "The structure was relaxed as a metal's, since r²SCAN+U leaves it no gap.", "The remaining notes are on the crystal's structure and ground state.", "The Ru ions lie on a symmetry axis and, by a rough count from the net moment, may have their d level partly filled. Uniform strains that split it led to no clearly lower state, but no run started from a Jahn–Teller distortion that alternates from ion to ion. So r²SCAN+U could have missed a gap that needs such a distortion, or an order of the orbitals or charges.", "The crystal comes out as a metal with its U, which suits insulators: a U favours moments, and an order of charges or orbitals that would open a gap can be missed.", "The ground state leaves out spin–orbit coupling, which is strong on Ru, and can change or remove the moments, and with them the order and any gap."]}, "run_times": {"this_property": ["HSE06 single point with band energies, 3 runs (20 atoms, 64 k-points, spin-polarised): from 88 s to 3.0 min (both of those: bands at 5 k-points) on 16 vCPUs (Intel Xeon), summing to 6.0 min.", "PBEsol+U single point, 6 runs (20 atoms, 18 k-points, spin-polarised): 8 to 12 s each on 4 vCPUs, summing to 62 s.", "PBEsol+U search for the lowest filling of the orbitals (20 atoms, 18 k-points, spin-polarised, light settings): 58 s on 4 vCPUs (AMD EPYC).", "Together these used 1.7 vCPU-hours."]}}